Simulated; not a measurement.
{"formula": "MgFeP", "space_group": "Pnma", "property": "plasma frequency and Fermi velocity", "method": {"name": "r²SCAN", "program": "The DFT code and BoltzTraP2 26.3.1", "known_error": "In our tests on 28 metals, its plasma frequencies missed the measured ones by 13% in the median and were mostly too high, most of all in the magnets Fe and FeSn, at 1.7 and 2.6 times the measured."}, "notes": ["BoltzTraP2 interpolated the bands from 865 irreducible k-points. The sums over the Fermi surface are at 300 K, without spin–orbit coupling. The plasma frequency is Drude's, unscreened. All electrons are taken to have one mean free path λ, which isn't calculated. Correlations that make electrons heavier are left out.", "These are the figures of the magnetic order that is given, and can change much with that order.", "The remaining notes are on the crystal's structure and ground state.", "r²SCAN puts the magnetic metals Cr, Fe and Co too low in energy beside many of their compounds, so one that has been made can seem unstable, most of all where that element is among its competing phases.", "r²SCAN can give a metal moments that are too large, or that the real one lacks, and can choose the wrong order."], "caution": "The crystal's structure or ground state is in some doubt; see the notes after the results.", "structure": {"cell": {"a": 6.497, "b": 3.694, "c": 7.144}, "sites": [["Mg", "4c", 0.0343, 0.25, 0.1736], ["Fe", "4c", 0.1172, 0.25, 0.5554], ["P", "4c", 0.2586, 0.25, 0.8693]], "relaxed_in": "r²SCAN", "starting_structure": "a calculated one from the Open Quantum Materials Database"}, "values": {"plasma_frequency_eV": 2.72, "rms_fermi_velocity_1e5_m_per_s": 3.43, "resistivity_times_mean_free_path_1e-16_ohm_m2": 24.4, "lowest_plasma_frequency_eV": 2.59, "highest_plasma_frequency_eV": 2.81, "resistivity_times_mean_free_path_along_best_axis_1e-16_ohm_m2": 22.4, "resistivity_times_mean_free_path_along_worst_axis_1e-16_ohm_m2": 26.3}, "ground_state": {"method": "r²SCAN", "program": "dft", "energy_above_hull_meV_per_atom": 103, "magnetic_order": "antiferromagnetic"}, "notes_on_the_results": {"notes": ["The plasma frequency is 2.81 eV along c, 2.76 along a and 2.59 along b, with a root mean square of 2.72. On their own k-mesh, these sums have 0.34 states per eV and atom at the Fermi level.", "The resistivity times λ is 22.4 × 10⁻¹⁶ Ω m² along c, 24.8 along a and 26.3 along b, with a harmonic mean of 24.4.", "The remaining notes are on the crystal's structure and ground state.", "Another structure of this formula, one from OQMD in space group P4/nmm, lies 56 meV per atom below the crystal."]}, "run_times": {"this_property": ["r²SCAN single point with band energies, 6 runs (12 atoms, 500 k-points, spin-polarised): from 24 s (bands at 130 k-points) to 32 s (bands at 320 k-points) on 16 vCPUs (AMD EPYC), summing to 2.8 min.", "BoltzTraP2, band interpolation and Boltzmann transport, 3 runs (12 atoms, 10 bands): from 5 s (130 irreducible k-points) to 7 s (865 irreducible k-points) on 4 vCPUs (AMD EPYC), summing to 17 s.", "Together these used 46 vCPU-minutes."]}}